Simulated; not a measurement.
{"formula": "Ba2MgZnBi4", "space_group": "I-4m2", "property": "electric field gradients and quadrupole couplings", "method": {"name": "r²SCAN+rVV10", "program": "dft", "known_error": "In our tests on 74 crystals, 83 quadrupole couplings of various elements lay typically 10% from the measured ones, and within 25% four times in five, though small ones can be far off."}, "notes": ["The gradients are for atoms at rest. Vzz is the tensor's principal value of largest size. A coupling is the size of eQVzz/h, for the isotope's tabulated quadrupole moment Q (Stone, IAEA, INDC(NDS)-0833, 2021, and for Bi arXiv:2503.19488). A site's number counts its element's sites in the structure's order. The gradients are calculated with harder PAW data than usual, which can change the gradients at elements other than Bi by about a tenth.", "Spin–orbit coupling is left out, which can move the gradients at and beside Bi. In our tests it moved some heavy elements' by next to nothing, and Bi's in Bi₂Se₃ by over half."], "caution": "Some of these results are doubtful; see the notes after them.", "structure": {"cell": {"a": 4.62, "c": 24.539}, "sites": [["Ba", "4e", 0, 0, 0.1145], ["Mg", "2c", 0, 0.5, 0.25], ["Zn", "2d", 0, 0.5, 0.75], ["Bi", "4e", 0, 0, 0.3215], ["Bi", "4f", 0, 0.5, 0.5005]], "relaxed_in": "r²SCAN+rVV10", "starting_structure": "a calculated one from the Open Quantum Materials Database"}, "values": {"sites": {"Ba": {"Vzz_1e21_V_per_m2": -0.91, "asymmetry": 0.58, "isotope": "137Ba", "quadrupole_coupling_size_MHz": 5.21, "highest_NQR_line_MHz": 2.75}, "Mg": {"Vzz_1e21_V_per_m2": -0.36, "asymmetry": 0.0, "isotope": "25Mg", "quadrupole_coupling_size_MHz": 1.72, "highest_NQR_line_MHz": 0.516}, "Zn": {"Vzz_1e21_V_per_m2": 0.0}, "Bi1": {"Vzz_1e21_V_per_m2": -30.4, "asymmetry": 0.46, "Vzz_axis": "at right angles to c", "isotope": "209Bi", "quadrupole_coupling_size_MHz": 310, "highest_NQR_line_MHz": 50.8}, "Bi2": {"Vzz_1e21_V_per_m2": -117, "asymmetry": 0.26, "Vzz_axis": "along c", "isotope": "209Bi", "quadrupole_coupling_size_MHz": 1189, "highest_NQR_line_MHz": 197}}}, "ground_state": {"method": "r²SCAN+rVV10", "program": "dft", "energy_above_hull_meV_per_atom": 4, "magnetic_order": "none"}, "notes_on_the_results": {"notes": ["By Löwdin's projections, Bi1's p orbital along the axis of Vzz holds 1.50 electrons, and the two across it 1.42 each on average; Bi2's p orbital along the axis of Vzz holds 1.46 electrons, and the two across it 0.95 each on average. These counts move charge from anions to cations, so they compare only between sites with like neighbours, and to about 0.03 electron. In our tests such counts followed large changes of a gradient, but not always those of about 10%.", "At Zn, Vzz is under 0.005 in size, and is counted as zero.", "At Ba and Mg, a coarser mesh of k-points may change the gradient by up to a quarter, or by 0.04 × 10²¹ V/m² where it is small.", "The remaining notes are on the crystal's structure and ground state.", "The ground state's bands, in r²SCAN+rVV10, touch or overlap only slightly, and that functional can close a real gap."]}, "run_times": {"this_property": ["r²SCAN+rVV10 single point with electric field gradients, 2 runs (8 atoms, 800 eV cutoff): 60 s (800 k-points) and 83 s (1,600 k-points) on 16 vCPUs (AMD EPYC).", "r²SCAN+rVV10 single point (8 atoms, 324 k-points): 43 s on 4 vCPUs (AMD EPYC).", "Together these used 41 vCPU-minutes."]}}